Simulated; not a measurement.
{"formula": "VFeGe", "space_group": "Ima2", "property": "altermagnetism and spin splitting", "method": {"name": "r²SCAN", "program": "dft", "known_error": "Its classing of a given order agreed with a second analysis for all 137 antiferromagnets in our tests, so it is as sure as the calculated order and structure."}, "notes": ["The remaining notes are on the crystal's structure and ground state.", "r²SCAN puts the magnetic metals Cr, Fe and Co too low in energy beside many of their compounds, so one that has been made can seem unstable, most of all where that element is among its competing phases.", "r²SCAN can give a metal moments that are too large, or that the real one lacks, and can choose the wrong order."], "caution": "The crystal's structure or ground state is in some doubt; see the notes after the results.", "structure": {"cell": {"a": 6.897, "b": 10.829, "c": 6.377}, "sites": [["V", "4b", 0.25, 0.0064, 0], ["V", "4b", 0.25, 0.2279, 0.3475], ["V", "4b", 0.25, 0.6902, 0.8816], ["Fe", "4a", 0, 0, 0.3412], ["Fe", "8c", 0.06, 0.6277, 0.2077], ["Ge", "4b", 0.25, 0.05, 0.5997], ["Ge", "8c", 0.009, 0.6647, 0.5784]], "relaxed_in": "r²SCAN", "starting_structure": "a calculated one from the Alexandria database"}, "values": {"is_altermagnet": false, "largest_spin_moment_within_a_sphere_μB": 2.51, "best_other_order_less_best_altermagnet_meV_per_magnetic_atom": -56}, "ground_state": {"method": "r²SCAN", "program": "dft", "energy_above_hull_meV_per_atom": 56, "magnetic_order": "antiferromagnetic"}, "notes_on_the_results": {"notes": ["In the calculated order, spins are parallel out to 2.75 Å, and opposed in all of the Fe2–V2 pairs at 2.79 Å and in none of the Fe2–Fe2 pairs at 2.89 Å. That leaves out the V atoms with smaller moments. An element's sites are numbered as they come in the structure. The real crystal's pattern can be another.", "It isn't an altermagnet, since a translation takes one spin's atoms to the other's, which makes the two spins' bands the same at every k-point. Of the orders that were searched, the best altermagnet lies 56 meV per magnetic atom higher. That compares the best order of each sort on the structure and k-points of the search's rougher runs, and so leaves out what each gains by relaxing.", "The remaining notes are on the crystal's structure and ground state.", "Another structure of this formula, one built by analogy with a form of VNiGe, in space group Pnma, lies 5 meV per atom below the crystal."]}}